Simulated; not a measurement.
{"formula": "Tl2UGeSe4", "space_group": "P2/m", "property": "refractive index and optical absorption", "method": {"name": "r²SCAN+rVV10 by independent particles, moved to HSE06's gap, without excitons, local fields, phonons or spin–orbit coupling", "program": "dft", "known_error": "In our test on PbTe, whose gap spin–orbit coupling nearly closes, this method falsely made it a solar cell of 28% efficiency."}, "notes": ["Spin–orbit coupling, which is left out, splits a partly filled f shell, and may change the gap and this spectrum markedly.", "The onsets share the error of HSE06's gap. We have no test on such magnets, and in our tests on four magnetic dioxides of actinides HSE06 missed the measured gap by 0.3 eV on average.", "The remaining notes are on the crystal's structure and ground state.", "A partly filled 5f shell has several states in r²SCAN, and a calculation can end in one that is up to 0.1 eV per atom above the lowest, with another gap and another ranking of the magnetic orders.", "The ground state's moments on uranium are the spins alone, without the orbital moments that spin–orbit coupling brings. The real moments on uranium, and their order, may be quite different, or they may vanish.", "r²SCAN puts the filled 5f levels of uranium too high and the empty ones too low, so the real gap may be much wider than r²SCAN's.", "The ground state's two gaps alone don't show whether spin–orbit coupling has inverted the bands.", "With spin–orbit coupling a gap in r²SCAN+rVV10 is usually too narrow, unless the bands are inverted, so it needn't be nearer the real one than the gap without.", "r²SCAN+rVV10 can choose the wrong magnetic order, or give one to a crystal that really has none."], "caution": "Some of these results are doubtful; see the notes after them.", "values": {"refractive_index_at_long_wavelengths": 3.08, "electronic_permittivity": 9.5, "refractive_index_at_589_nm": 3.57, "refractive_index_at_589_nm_by_polarisation": {"at 4° from c": 3.44, "nearly perpendicular to the bc plane": 3.49, "along b": 3.78}, "birefringence_at_long_wavelengths": 0.072, "birefringence_at_589_nm": 0.346, "abbe_number": null, "onset_of_direct_absorption_at_1_per_μm_eV": 2.05, "onset_above_band_gap_eV": 0.61, "onset_of_direct_absorption_at_10_per_μm_eV": 2.48, "direct_absorption_at_589_nm_per_μm": 0.99, "efficiency_of_an_ideal_solar_cell_0.5_μm_thick_by_direct_absorption_percent": 14.2}, "structure": {"cell": {"a": 7.151, "b": 4.177, "c": 7.892, "beta": 107.31}, "sites": [["Tl", "1a", 0, 0, 0], ["Tl", "1e", 0.5, 0.5, 0], ["U", "1f", 0, 0.5, 0.5], ["Ge", "1g", 0.5, 0, 0.5], ["Se", "2m", 0.2361, 0, 0.7046], ["Se", "2n", 0.2619, 0.5, 0.2995]], "relaxed_in": "r²SCAN+rVV10", "starting_structure": "a calculated one from the Alexandria database"}, "ground_state": {"method": "r²SCAN+rVV10", "program": "dft", "energy_above_hull_meV_per_atom": 27, "magnetic_order": "antiferromagnetic"}, "notes_on_the_results": {"notes": ["Spin–orbit coupling takes much of r²SCAN+rVV10's gap, so this spectrum, which lacks it, may be far from the real one.", "Every transition is moved up by 0.99 eV, which makes the least direct gap 1.78 eV, as in HSE06. The band gap in HSE06 is 1.44 eV, and without phonons nothing is absorbed between the two.", "The transition across r²SCAN+rVV10's least direct gap is forbidden or nearly so: its Kane energy 2|p|²/m is under 0.01 eV. The first transition at that point whose mean Kane energy is 1 eV or more lies 0.78 eV higher.", "Some polarisation reaches 1 per μm at 2.01 eV, and at 2.38 eV all of them do, a spread of 0.37 eV. The first polarisation lies at 27° from c and the last at 13° from c, 14° apart. In between, the strongest absorption falls back to 1.4 per μm, at 2.10 eV.", "Up to 9 eV, the mean ε₂, smoothed by 0.1 eV, has peaks of 3.8 at 2.6 eV and 19 at 4.3 eV.", "Light of 589 nm lies above the direct gap, so the index there is the real part of a complex one, which we haven't tested and which can change fast with the wavelength. The mean index rises by 0.2521 from 656 to 486 nm, for an Abbe number of 10.2, which doesn't count, since the crystal absorbs at or near those wavelengths.", "Sunlight (AM1.5G) offers 31.1 mA/cm² above the band gap of 1.44 eV, of which a film 500 nm thick on a mirror, with no reflection at its front, absorbs 13.7 by direct transitions. With only the radiative loss of a perfect absorber with that gap, a film's efficiency would be 14.2%. With so indirect a gap a real film also absorbs with a phonon's help, as silicon does, and could be far more efficient. That is as uncertain as the absorption near the edge.", "The shift exceeds the gap that it corrects, so the strength of the absorption near the edge is uncertain. Where that absorption is strong, the index is uncertain too, even at long wavelengths. In a magnet one shift for all transitions is crude, and those within an ion's own shell, which colour many such crystals, are missing. With Tl and uranium, spin–orbit coupling could lower the edge by anything from almost nothing to about 1.2 eV, and no value from this spectrum is corrected for that. If p, d or f levels of Tl and uranium form a band edge, spin–orbit coupling mixes them, which can brighten a weak or forbidden transition, though not one that parity forbids, and can shrink the spread between polarisations. r²SCAN+rVV10 misplaces the f levels of uranium, so the transitions from or to them are unreliable."]}, "run_times": {"this_property": ["HSE06 single point with band energies, 2 runs (16 atoms, 18 k-points, bands at 9 k-points, spin-polarised): 16 to 69 min each on 16 vCPUs (Intel Xeon).", "PBEsol+U single point, 2 runs (16 atoms, 6 k-points, spin-polarised): 26 s to 2.8 min each on 4 vCPUs (Intel Xeon).", "PBEsol+U search for the lowest filling of the orbitals (16 atoms, 6 k-points, spin-polarised, light settings): 8.0 min on 4 vCPUs (Intel Xeon).", "r²SCAN+rVV10 single point with independent-particle optics, 2 runs (16 atoms, 100 k-points, spin-polarised): 2.5 min (1 k-point for the optics, 49 empty bands) and 42 min (104 empty bands, k·p interpolation between the k-points) on 16 vCPUs.", "Together these used 35 vCPU-hours."]}}